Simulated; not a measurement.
{"formula": "Lu2O3", "space_group": "Ia-3", "property": "relaxed structure and ground state", "method": {"name": "PBE+D3", "program": "dft", "in_general": "The crystal is relaxed with density functional theory in a plane-wave PAW code, using PBE+D3, with spin. That is PBE, a GGA functional, with the D3(BJ) correction for dispersion forces. DFT starts from a learned potential's guess (PET-MAD or PET-OMat) where that lies near the starting structure, and from the starting structure too where the guess goes far. A few collinear magnetic orders are tried wherever a moment survives, and the relaxation keeps the starting symmetry unless such an order lowers it. All this is at 0 K, for perfectly ordered crystals, without zero-point energy, spin–orbit coupling or a Hubbard U."}, "values": {"volume_Å3_per_atom": 13.99, "density_g_per_cm3": 9.45, "formation_energy_eV_per_atom": -3.597, "band_gap_eV": 3.61, "least_direct_gap_eV": 3.61, "magnetic_order": "none"}, "structure": {"cell": {"a": 10.382}, "sites": [["Lu", "8a", 0, 0, 0], ["Lu", "24d", 0.283, 0, 0.25], ["O", "48e", 0.0974, 0.1421, 0.6297]], "relaxed_in": "PBE+D3", "starting_structure": "a published one from the Crystallography Open Database, whose coordinates are uncertain", "before_relaxation": {"space_group": "Ia-3", "cell": {"a": 10.396}, "sites": [["Lu", "8a", 0, 0, 0], ["Lu", "24d", 0.28, 0, 0.25], ["O", "48e", 0.105, 0.135, 0.63]]}}, "measured": ["Measured at an unlisted temperature: a = 10.396 Å (Bommer, Zeitschrift für anorganische und allgemeine Chemie 241, 273, 1939; COD 1537844). Cells that old were often given in kX units, and so may be 0.2% too short. The relaxed volume is 0.4% smaller. Only the cell is compared, since that entry's coordinates are uncertain."], "notes_on_the_results": {"notes": ["Relaxed Lu₂O₃: space group Ia-3, 40 atoms in the primitive cell, 13.99 Å³ per atom, 9.45 g/cm³", "Neighbours: Lu1 has 6 O at 2.24 Å [LuO₆ octahedron, angles 80 to 100°]. Lu2 has 6 O (2 at 2.19, 2 at 2.22 and 2 at 2.30 Å). O has 4 Lu at 2.19 to 2.30 Å. The shortest Lu–Lu distance is 3.44 Å.", "Formation energy: −3.597 eV per atom, from hcp Lu (space group P6_3/mmc) and O₂ molecules.", "Magnetism: no moments survive from a start with parallel spins.", "Band gap (PBE+D3): 3.61 eV, direct, at Γ."]}, "run_times": {"this_calculation": ["The learned potential PET-MAD, first guess at the structure, which DFT may not use (40 atoms): 10 s on 4 vCPUs (Intel Xeon).", "PBE+D3 single point, 2 runs (40 atoms): 17 s (3×3×3 k-mesh, spin-polarised) and 27 s (5×5×5 k-mesh) on 4 vCPUs (AMD EPYC).", "PBE+D3 relaxation (40 atoms, 3×3×3 k-mesh, 6 steps): 20 s on 16 vCPUs (AMD EPYC).", "PBE+D3 single point with band energies (40 atoms, 3×3×3 k-mesh, bands at 25 k-points): 32 s on 16 vCPUs (AMD EPYC).", "PBE+D3 single point with band energies (40 atoms, 3×3×3 k-mesh, bands at 2 k-points): 16 s on 4 vCPUs (AMD EPYC).", "s-dftd3, D3 dispersion energies at several volumes (40 atoms): 1 s on 4 vCPUs (Intel Xeon).", "Together these used 19 vCPU-minutes."]}}